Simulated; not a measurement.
{"formula": "LaCu4Au8", "space_group": "I4/mmm", "property": "Mössbauer parameters", "of": {"nucleus": "197Au"}, "method": {"name": "r²SCAN", "program": "dft", "known_error": "Those of linear gold(I) were 11 to 38% too small, and those of square-planar gold(III) up to 1.9 mm/s off, most of all where the measured one is near zero."}, "notes": ["Spin–orbit coupling is left out, which can move the gradients at and beside Au. In our tests it moved some heavy elements' by next to nothing, and Bi's in Bi₂Se₃ by over half."], "structure": {"cell": {"a": 9.143, "c": 5.293}, "sites": [["La", "2a", 0, 0, 0], ["Cu", "8f", 0.25, 0.25, 0.25], ["Au", "8i", 0.3402, 0, 0], ["Au", "8j", 0.2787, 0.5, 0]], "relaxed_in": "r²SCAN", "starting_structure": "a calculated one from the Alexandria database"}, "values": {"sites": {"Au1": {"isomer_shift_mm_per_s": null, "quadrupole_splitting_mm_per_s": 1.81, "Vzz_1e21_V_per_m2": 16.9, "asymmetry": 0.28, "Vzz_axis": "at right angles to c (towards a neighbouring Au)"}, "Au2": {"isomer_shift_mm_per_s": null, "quadrupole_splitting_mm_per_s": -1.67, "Vzz_1e21_V_per_m2": -15.6, "asymmetry": 0.2, "Vzz_axis": "at right angles to c"}}}, "ground_state": {"method": "r²SCAN", "program": "dft", "energy_above_hull_meV_per_atom": 0, "magnetic_order": "none"}, "notes_on_the_results": {"notes": ["The parameters are for atoms at rest. Velocities are for the γ ray of 77.3 keV. The splitting has the sign of eQVzz, for the ground level's tabulated quadrupole moment Q of +547 mb (Stone, IAEA, INDC(NDS)-0833, 2021). A site's number counts its element's sites in the structure's order.", "At Au1 the isomer shift comes out as +1.92 mm/s.", "At Au2 the isomer shift comes out as +2.09 mm/s.", "By Löwdin's projections in the DFT code, Au1's d orbitals hold 9.75 electrons, and dxy + dx²−y² − (dxz + dyz)/2 − dz² is +0.03, with z along the axis of Vzz; Au2's d orbitals hold 9.72 electrons, and dxy + dx²−y² − (dxz + dyz)/2 − dz² is +0.01, with z along the axis of Vzz. These counts move charge from anions to cations, so they compare only between sites with like neighbours, and to about 0.03 electron. A positive imbalance makes Vzz more positive, but uneven p orbitals, which aren't counted, often outweigh it.", "The isomer shift is against a source in Pt, from the density at the nucleus by a straight line that is fitted to the measured shifts of 12 sites. It misses those by nearly a fifth of their range, so the shift isn't given as a value."]}, "run_times": {"this_property": ["r²SCAN single point with electric field gradients (13 atoms, 864 k-points): 51 s on 4 vCPUs (Intel Xeon).", "r²SCAN single point with electric field gradients on a coarser k-mesh as a check (13 atoms, 384 k-points): 48 s on 4 vCPUs (Intel Xeon).", "r²SCAN single point (13 atoms, 384 k-points): 44 s on 4 vCPUs (AMD EPYC).", "Together these used 9.5 vCPU-minutes."]}}